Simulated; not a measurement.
{"formula": "Sc6As2TeS3", "space_group": "C2/m", "property": "optical response and colour of a metal", "method": {"name": "r²SCAN", "program": "dft", "known_error": "In our tests on 21 metals, its reflectance near 633 nm missed the measured one by 4 percentage points in the median, but by 19 to 28 in copper, TiN and AuAl₂, and in an earlier test by 38 in VN."}, "notes": ["The spectrum is that of independent particles, without local fields or spin–orbit coupling. The free electrons' damping isn't calculated, but taken as 0.1 eV. The transitions between bands are smeared by 0.1 eV, and their lifetimes, which would smooth peaks and dips, are left out.", "A reflectance is a flat surface's at normal incidence, and the colour is that of its mirror reflection in daylight. They and ε are means over polarisations. The film is free-standing and has that mean ε, and the sunlight is AM1.5G. The sphere is far smaller than the wavelength, and a value for a range is a mean over photon energy. The dip is the lowest clear local minimum from 390 to 750 nm, and its place is only rough.", "The lowest plasmon is taken as the first energy at which ε₁ rises through zero with an ε₂ under 2, or under 5 if that zero is sharp. The strongest peak of energy loss can lie far higher. Over 8 eV ε₁ often grazes zero, so the plasmon can be many eV wide, and another zero could have counted. Its energy hasn't been tested against measurement."], "structure": {"cell": {"a": 16.688, "b": 3.818, "c": 7.689, "beta": 103.25}, "sites": [["Sc", "4i", 0.1671, 0, 0.5833], ["Sc", "4i", 0.1782, 0, 0.091], ["Sc", "4i", 0.5003, 0, 0.2831], ["As", "4i", 0.3333, 0, 0.6674], ["Te", "2a", 0, 0, 0], ["S", "2c", 0, 0, 0.5], ["S", "4i", 0.3364, 0, 0.1677]], "relaxed_in": "r²SCAN", "starting_structure": "a calculated one from the Alexandria database"}, "values": {"unscreened_plasma_energy_of_free_electrons_eV": 3.05, "least_unscreened_plasma_energy_over_polarisations_eV": 2.74, "polarisation_of_plasmon_and_onset": "in the direction in which the crystal conducts best", "lowest_plasmon_eV": 18.27, "interband_onset_eV": null, "reflectance_percent": {"450 nm": 27, "550 nm": 28, "633 nm": 27, "650 nm": 27}, "permittivity_at_633_nm": {"ε1": 3.3, "ε2": 6.3}, "dip_in_reflectance": {"wavelength_nm": 670, "reflectance_percent": 26}, "interband_ε2": {"0.5 eV": 63, "0.75 eV": 22, "1 eV": 8.5, "1.25 eV": 6.1, "1.5 eV": 5.1, "2 eV": 6.3, "3 eV": 6.9, "5 eV": 7.9}, "colour_CIELAB": {"L*": 60, "a*": -1, "b*": 1, "C*": 1}, "sunlight_absorbed_by_an_opaque_piece_percent": 55, "daylight_through_a_10_nm_film_percent": 54, "width_of_hyperbolic_range_eV": 0.0, "absorption_of_a_small_sphere_in_water_um2_per_um3": {"400 to 700 nm": 16, "700 to 1350 nm": 17}, "mean_interband_ε2_from_800_to_2500_nm": 16}, "ground_state": {"method": "r²SCAN", "program": "dft", "energy_above_hull_meV_per_atom": 54, "magnetic_order": "none"}, "notes_on_the_results": {"notes": ["The free electrons' plasma energy is 3.05 eV (3.5 along b, 2.9 at 36° from a and 2.7 at 49° from c). The plasmon is given for light polarised in the direction in which the crystal conducts best. That polarisation's ε₁ first rises through zero at 1.67 eV, but with an ε₂ of 4.3 that is too damped to count as a plasmon. With such a loss a zero counts only if its width is under a fifth of its energy, and this one's width is 0.71 eV. The lowest zero that is sharp, or has little loss, is the plasmon at 18.27 eV.", "Up to 8 eV, the mean ε₂ of the transitions between bands has a local peak of 8.1 at 3.6 eV. For light polarised in the direction in which the crystal conducts best, the ε₂ of the transitions between bands is already over 1 at 0.3 eV, the lowest energy that is looked at, so no onset is given. A clear window, in which it stays under 1 just above the plasmon, is looked for only where the plasmon lies under 5 eV.", "At 633 nm, by axis, ε is 2.8 + 4.9i along b, 2.8 + 5.3i at 29° from a and 4.4 + 8.6i at 16° from c. Depending on the polarisation, the reflectance runs from 23 to 34%, a contrast of 11 points.", "Between 0.5 and 5 eV, a small sphere of it in water absorbs with its most prominent peak at 1.43 eV, where its cross-section for each volume is 29 μm² per μm³ and ε is −3.6 + 4.1i for the polarisation that absorbs most. By 5 eV that cross-section has risen further, to 39. The sphere's plasmon needs ε₁ near −3.5 and a small ε₂.", "From 6.94 eV to 7.37 eV, ε₁ is negative for one polarisation and positive for another, and that is the widest of several such stretches. But to count as hyperbolic it has to be larger in size than ε₂ in both, and no such range is 0.05 eV wide. Within that stretch it comes nearest at 7.16 eV, where ε is −0.69 + 5.7i at 23° from a and 0.16 + 6.0i at 36° from c."]}, "run_times": {"this_property": ["r²SCAN single point with independent-particle optics (12 atoms, 288 k-points, 144-point k-mesh for the optics, 165 bands, k·p interpolation between the k-points): 61 s on 16 vCPUs (AMD EPYC)."]}}